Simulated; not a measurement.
{"formula": "MgPd2F8", "space_group": "C2/m", "property": "Bader charges", "method": {"name": "r²SCAN, with Bader's analysis of the density", "program": "our DFT code", "known_error": "In our tests on over 100 crystals, our DFT code's and VASP's mean charges of an element differed by 0.01 e in the median, and by about 0.3 e at most, in perchlorates, where our DFT code's match a calculation with all the electrons."}, "notes": ["Sites are numbered by element in the order of the structure's list, and are given only where an element's atoms differ by 0.05 e or more.", "A Bader charge is not an oxidation state: in a salt it's usually smaller, and in an alloy it also counts how the atoms share the space.", "Our own script averages the atoms' charges, and gives any maximum of the density on a bond between two like atoms of a non-metal or metalloid to those atoms.", "The remaining notes are on the crystal's structure and ground state.", "r²SCAN can choose the wrong magnetic order, or give one to a crystal that really has none."], "caution": "The crystal's structure or ground state is in some doubt; see the notes after the results.", "values": {"mean_charges_e": {"Mg": 1.81, "Pd": 1.64, "F": -0.63}, "charges_of_unlike_sites_e": {"F1": -0.65, "F2": -0.57, "F3": -0.66}, "mean_basin_volumes_Å3": {"Mg": 4.6, "Pd": 12.4, "F": 13.3}}, "structure": {"cell": {"a": 9.028, "b": 6.631, "c": 4.541, "beta": 94.04}, "sites": [["Mg", "2a", 0, 0, 0], ["Pd", "4i", 0.3753, 0, 0.7499], ["F", "4i", 0.1622, 0, 0.7381], ["F", "4i", 0.404, 0, 0.2487], ["F", "8j", 0.1187, 0.2086, 0.2379]], "relaxed_in": "r²SCAN", "starting_structure": "a calculated one from the Alexandria database"}, "ground_state": {"method": "r²SCAN", "program": "our DFT code", "energy_above_hull_meV_per_atom": 79, "magnetic_order": "antiferromagnetic", "kind_of_order_is_decided_in_this_method": false}, "notes_on_the_results": {"notes": ["The remaining notes are on the crystal's structure and ground state.", "The magnetic order is undecided, since a start with parallel spins from this structure ends lower.", "Relaxed from the crystal's structure, a start with parallel spins ends as low or lower, so the magnetic order is in doubt.", "Without a U, the gap in r²SCAN of a compound with moments on an open d shell can be several times too narrow."]}, "run_times": {"this_property": ["Our DFT code, r²SCAN single point with Bader charges (22 atoms, 168 k-points, spin-polarised): 46 s on 16 vCPUs (AMD EPYC)."]}}